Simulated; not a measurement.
{"formula": "Nb2AlC", "space_group": "P6_3/mmc", "property": "the elastic constants, and the bulk, shear and Young's moduli, in a hybrid", "method": {"name": "small strains in a hybrid, starting from the crystal as relaxed in r²SCAN0", "program": "dft", "run_in": "r²SCAN0", "as_run": ["The DFT code strained the relaxed crystal in r²SCAN0. Its stresses are corrected for a coarse k-mesh by runs of r²SCAN. r²SCAN has next to no gap there, so that correction is rough. With unscreened exchange a metal's shear constants may be further off."], "in_general": "The crystal is strained slightly along each independent direction, in the hybrid that relaxed it and its own magnetic order. Each cell's atoms are relaxed on a coarse k-mesh, and r²SCAN's change of stress on a fine one corrects for that, except in a magnetic or correlated insulator, or where a strain nearly closes r²SCAN's gap. The moduli are Hill's means at 0 K. The DFT code relaxes the crystal and each strained cell's atoms, and gives the stresses. Our own scripts combine them and fit the constants.", "caveats": ["Those differ slightly, which adds to the error of any difference between the runs, and can by itself fail a check."]}, "caution": "Some of these results are doubtful; see the notes after them.", "values": {"bulk_modulus_in_GPa": 191, "shear_modulus_in_GPa": 112, "Young's_modulus_in_GPa": 281}, "structure": {"cell": {"a": 3.089, "c": 13.859}, "sites": [["Nb", "4f", "1/3", "2/3", 0.5893], ["Al", "2c", "1/3", "2/3", 0.25], ["C", "2a", 0, 0, 0]], "relaxed_in": "r²SCAN0", "starting_structure": "a calculated one from the Materials Project"}, "notes_on_the_results": {"notes": ["The DFT code strained the relaxed crystal in r²SCAN0. Its stresses are corrected for a coarse k-mesh by runs of r²SCAN. r²SCAN has next to no gap there, so that correction is rough. With unscreened exchange a metal's shear constants may be further off.", "Elastic constants in GPa (atoms relaxed under strains of about 2%, x along a and y in the plane of a and b): C₁₁ = 308, C₁₂ = 135, C₁₃ = 127, C₃₃ = 332, C₄₄ = 153.", "A polycrystal, by Hill's mean: bulk modulus 191 GPa, shear modulus 112 GPa, Young's modulus 281 GPa, Poisson's ratio 0.26.", "With 162 k-points on the coarse mesh in place of 128, the bulk and shear moduli are 192 and 127 GPa, and single strains' stiffnesses move by up to 39%.", "Held at the hybrid's lattice and not its own, and with its atoms relaxed, r²SCAN gives a bulk modulus of 199 GPa and a shear modulus of 124 GPa."], "on_the_method": {"caveats": ["With 162 k-points on the coarse mesh in place of 128, the bulk and shear moduli are 192 and 127 GPa, and single strains' stiffnesses move by up to 39%."]}}, "run_times": {"this_calculation": ["r²SCAN relaxation in a fixed cell for the elastic constants, 5 runs (8 atoms, 2,420 k-points): from 9 s (3 steps) to 53 s (5 steps) on 16 vCPUs, summing to 2.4 min.", "r²SCAN0 relaxation in a fixed cell for the elastic constants, 4 runs (8 atoms, 128 k-points): from 39 s (3 steps) to 5.3 min (5 steps) on 16 vCPUs, summing to 11 min.", "r²SCAN single point for the elastic constants, 8 runs (8 atoms): from 9 s (128 k-points) to 15 s (162 k-points) on 4 vCPUs (Intel Xeon), summing to 1.7 min.", "r²SCAN single point for the elastic constants, 2 runs (8 atoms, 2,420 k-points): 21 to 26 s each on 4 vCPUs (Intel Xeon).", "r²SCAN single point for the elastic constants, 2 runs (8 atoms, 2,420 k-points): 19 to 24 s each on 16 vCPUs (Intel Xeon).", "r²SCAN0 single point for the elastic constants, 4 runs (8 atoms, 162 k-points): 21 to 42 s each on 16 vCPUs (AMD EPYC), summing to 2.0 min.", "Together these used 4.3 vCPU-hours."]}}